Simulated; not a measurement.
{"formula": "Tl2Hg3S4", "space_group": "C2/c", "property": "relaxed structure and ground state", "method": {"name": "optB86b-vdW", "program": "VASP 6.6.1", "in_general": "The crystal is relaxed with density functional theory in VASP, a plane-wave PAW code, using optB86b-vdW, a nonlocal van der Waals functional, with spin. DFT starts from a learned potential's guess (PET-MAD or PET-OMat) where that lies near the starting structure, and from the starting structure too where the guess goes far. A few collinear magnetic orders are tried wherever a moment survives, and the relaxation keeps the starting symmetry unless such an order lowers it. All this is at 0 K, for perfectly ordered crystals, without zero-point energy, spin–orbit coupling or a Hubbard U. VASP gives the energies, forces and stresses, and our own optimiser moves the atoms and the cell, with the stress corrected for the finite cutoff.", "caveats": ["Spin–orbit coupling, which is left out, may narrow this gap. In our tests on 202 insulators with thallium, pooled over methods from PBE and r²SCAN to hybrids and G₀W₀, it took 0.15 eV off the gap in the median, and up to 1.0."]}, "values": {"volume_Å3_per_atom": 25.93, "density_g_per_cm3": 8.1, "formation_energy_eV_per_atom": -0.239, "band_gap_eV": 1.43, "least_direct_gap_eV": 1.64, "magnetic_order": "none"}, "structure": {"cell": {"a": 11.628, "b": 6.754, "c": 13.119, "beta": 115.03}, "sites": [["Tl", "8f", 0.1746, 0.079, 0.0511], ["Hg", "4e", 0, 0.1254, 0.25], ["Hg", "8f", 0.0587, 0.3874, 0.6527], ["S", "8f", 0.0888, 0.35, 0.4274], ["S", "8f", 0.1808, 0.1123, 0.7563]], "relaxed_in": "optB86b-vdW", "starting_structure": "a measured one from the Crystallography Open Database", "before_relaxation": {"space_group": "C2/c", "cell": {"a": 11.493, "b": 6.695, "c": 12.937, "beta": 114.98}, "sites": [["Tl", "8f", 0.174, 0.0785, 0.0494], ["Hg", "4e", 0, 0.1252, 0.25], ["Hg", "8f", 0.0616, 0.3869, 0.6522], ["S", "8f", 0.0871, 0.3527, 0.4256], ["S", "8f", 0.1787, 0.1093, 0.7566]]}}, "measured": ["Measured at an unlisted temperature: a = 11.493 Å, b = 6.695 Å, c = 12.937 Å and β = 114.98° (Johnsen et al., Chemistry of Materials, 2011; COD 4000817). The relaxed volume is 3.5% larger. In the measured cell, the relaxed fractional coordinates put every atom within 0.04 Å of its measured place."], "notes_on_the_results": {"notes": ["Relaxed Tl₂Hg₃S₄: space group C2/c, 18 atoms in the primitive cell, 25.93 Å³ per atom, 8.10 g/cm³", "Neighbours: Tl has 4 S at 2.96 to 3.26 Å, 1 Tl at 3.49 Å and 1 Hg at 3.56 Å [TlS₄, all to one side, with angles of 71 to 159°; 1 more S at 3.68 Å]. Hg1 has 4 S (2 at 2.60 and 2 at 2.62 Å) [HgS₄ tetrahedron, angles 104 to 113°]. Hg2 has 4 S (2 at 2.38, 1 at 3.13 and 1 at 3.14 Å, the nearest two 168° apart), 1 Hg at 3.37 Å and 1 Tl at 3.56 Å [HgS₄, with angles of 85 to 168°]. S1 has 3 Hg (1 at 2.38, 1 at 2.60 and 1 at 3.13 Å, the nearest two 96° apart) and 2 Tl at 3.06 and 3.26 Å. S2 has 3 Hg (1 at 2.38, 1 at 2.62 and 1 at 3.14 Å, the nearest two 101° apart) and 2 Tl at 2.96 and 3.16 Å.", "Formation energy: −0.239 eV per atom, from hcp Tl (space group P6_3/mmc), β-Hg (space group I4/mmm; optB86b-vdW puts this form 20 meV per atom lower than α-Hg) and orthorhombic S₈ (space group Fddd).", "Magnetism: no moments survive from a start with parallel spins.", "Band gap (optB86b-vdW): 1.43 eV, indirect, from a point near k = (0.68, 0.41, −0.22) to Γ. The least direct gap is 1.64 eV, at Γ. Spin–orbit coupling, which is left out, may narrow this gap. In our tests on 202 insulators with thallium, pooled over methods from PBE and r²SCAN to hybrids and G₀W₀, it took 0.15 eV off the gap in the median, and up to 1.0. Here k is in the reciprocal axes of the conventional cell."]}, "run_times": {"this_calculation": ["VASP, optB86b-vdW single point (18 atoms, 15 k-points, spin-polarised, light settings): 2.1 min on 32 vCPUs (Intel Xeon).", "The learned potential PET-OMat, finite-difference Hessian to precondition DFT's relaxation, 2 runs (18 atoms): 10 to 11 s each on 4 vCPUs (AMD EPYC).", "VASP, optB86b-vdW relaxation, 2 runs (18 atoms): 4.5 min (15 k-points, 4 steps) and 7.2 min (50 k-points, 3 steps) on 32 vCPUs.", "VASP, optB86b-vdW single point with band energies (18 atoms, 24 k-points, bands at 157 k-points): 10 min on 32 vCPUs (Intel Xeon).", "Together these used 13 vCPU-hours."]}}